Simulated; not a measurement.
{"series": "on α-cristobalite SiO₂(101) with 4.9 single silanols per nm²: first GaMe₃ binds at O–H and loses Me as CH₄; and in this step HY replaces the grafted group's Me with Y, releasing CH₄", "what_changes": "the molecule HY", "about": "These values are gathered from the members' own records, and the series may have further members that aren't given here. A pair of members is compared in the methods that have both. The methods disagree on it if two put it in opposite orders, each by more than any stated margin, and it's otherwise too close to tell if one is within that margin. Signs are counted likewise. A percentage is null where the mean size is within the margin. Agreement between methods doesn't show that they're right.", "quantities": [{"quantity": "the barrier from the lowest earlier minimum on the surface to the saddle, in eV", "methods_and_checks": ["Plane-wave PAW DFT on slabs in VASP 6.6.1, with no zero-point terms. A learned potential proposed the structures, r²SCAN+rVV10 converged them, and any other method is a single point on those. This sort of step missed our check against measurements. Against 4 measured apparent activation energies, of silanes with silica's OH and of water with Al–CH₃, with zero-point terms added, r²SCAN+rVV10 was off by 0.27 eV on average (31% of their mean size), and too low in 2. On the same structures the error was 0.26 eV (30%) in HSE06-D3(BJ), 0.28 eV (33%) in rev-vdW-DF2, 0.48 eV (56%) in RPBE. Of 5 differences over 0.3 eV between those cases, r²SCAN+rVV10 had the right sign in 3, and was off by 0.45 eV (55%) on average. One reference was measured in supercritical CO₂, and one is our slope through two measured rates. No barrier of a metal precursor, or on a nitride, was checked. As a rough test of energies, one molecule's ligand exchanges in r²SCAN+rVV10 released this share of a whole cycle's measured heat, which includes the film's condensation: 72% for Al₂O₃. These checks, and any counts of repeated searches, are from calculations in our DFT code, another code. On our DFT code's structures for 81 cases, VASP's barriers and energies differed from that code's by a mean 0.016 eV in r²SCAN+rVV10 (1.4% of their mean size), by 0.009 eV or less in HSE06-D3(BJ) and RPBE (under 1%), and by 0.031 eV in rev-vdW-DF2 (3%). In the 38 quickest of 64 cases that were repeated whole, r²SCAN+rVV10's values differed by a median 0.013 eV (1%). But three of those searches ended with another path or site, and had values up to fourfold, or 1.5 eV, apart. RPBE has no dispersion term, so can put a state that dispersion binds, as it does a large adsorbed molecule, far too high. The methods' agreement is therefore also counted without it. A value “on a cluster” is a hybrid's on the slab, corrected to the named method on a cluster that is cut from it, and so isn't independent of that hybrid's."], "members": [{"member": "AcOH", "note": "Its own record lists a doubt.", "r²SCAN+rVV10": 0.73, "CCSD(T) on a cluster": 0.88, "HSE06-D3(BJ)": 0.8, "rev-vdW-DF2": 0.72, "RPBE": 0.8, "ωB97M-V on a cluster": 0.89}, {"member": "H₂", "note": "Its own record lists a doubt.", "r²SCAN+rVV10": 1.88, "CCSD(T) on a cluster": 2.1, "HSE06-D3(BJ)": 1.84, "rev-vdW-DF2": 1.86, "RPBE": 1.7, "ωB97M-V on a cluster": 2.07}, {"member": "H₂O₂", "note": "Its own record lists a doubt.", "r²SCAN+rVV10": 1.05, "CCSD(T) on a cluster": 1.42, "HSE06-D3(BJ)": 1.21, "rev-vdW-DF2": 1.06, "RPBE": 1.32, "ωB97M-V on a cluster": 1.35}, {"member": "H₂S", "note": "Its own record lists a doubt.", "r²SCAN+rVV10": 0.9, "CCSD(T) on a cluster": 1.16, "HSE06-D3(BJ)": 0.95, "rev-vdW-DF2": 0.93, "RPBE": 1.08, "ωB97M-V on a cluster": 1.09}, {"member": "MeNH₂", "r²SCAN+rVV10": 1.29, "CCSD(T) on a cluster": 1.53, "HSE06-D3(BJ)": 1.35, "rev-vdW-DF2": 1.27, "RPBE": 1.31, "ωB97M-V on a cluster": 1.49}, {"member": "Me₂NNH₂", "r²SCAN+rVV10": 1.21, "HSE06-D3(BJ)": 1.3, "rev-vdW-DF2": 1.19, "RPBE": 1.33, "ωB97M-V on a cluster": 1.46}, {"member": "N₂H₄", "r²SCAN+rVV10": 1.26, "CCSD(T) on a cluster": 1.54, "HSE06-D3(BJ)": 1.35, "rev-vdW-DF2": 1.22, "RPBE": 1.37, "ωB97M-V on a cluster": 1.49}, {"member": "glycol", "r²SCAN+rVV10": 1.26, "CCSD(T) on a cluster": 1.55, "HSE06-D3(BJ)": 1.38, "rev-vdW-DF2": 1.27, "RPBE": 1.37, "ωB97M-V on a cluster": 1.52}, {"member": "iPrOH", "r²SCAN+rVV10": 1.16, "HSE06-D3(BJ)": 1.26, "rev-vdW-DF2": 1.12, "RPBE": 1.15, "ωB97M-V on a cluster": 1.39}, {"member": "tBuOH", "r²SCAN+rVV10": 1.16, "HSE06-D3(BJ)": 1.26, "rev-vdW-DF2": 1.12, "RPBE": 1.21, "ωB97M-V on a cluster": 1.37}], "agreement": {"margin": 0.03, "all methods but CCSD(T) on a cluster and RPBE and ωB97M-V on a cluster": {"on_each_member's_sign": {"agree": 10, "disagree": 0}, "on_each_pair's_order": {"agree": 40, "disagree": 0, "too_close_to_tell": 5}}, "all methods": {"on_each_member's_sign": {"agree": 10, "disagree": 0}, "on_each_pair's_order": {"agree": 35, "disagree": 3, "too_close_to_tell": 7}}, "HSE06-D3(BJ) against r²SCAN+rVV10": {"on_each_member's_sign": {"agree": 10, "disagree": 0}, "on_each_pair's_order": {"agree": 41, "disagree": 0, "too_close_to_tell": 4}, "mean_difference": 0.08, "mean_absolute_difference_as_percent_of_the_mean_size": 7.4, "mean_absolute_difference_in_changes_between_members_as_percent_of_their_mean_size": 17.8}, "rev-vdW-DF2 against r²SCAN+rVV10": {"on_each_member's_sign": {"agree": 10, "disagree": 0}, "on_each_pair's_order": {"agree": 40, "disagree": 0, "too_close_to_tell": 5}, "mean_difference": -0.014, "mean_absolute_difference_as_percent_of_the_mean_size": 2.0, "mean_absolute_difference_in_changes_between_members_as_percent_of_their_mean_size": 8.7}, "RPBE against r²SCAN+rVV10": {"on_each_member's_sign": {"agree": 10, "disagree": 0}, "on_each_pair's_order": {"agree": 36, "disagree": 2, "too_close_to_tell": 7}, "mean_difference": 0.074, "mean_absolute_difference_as_percent_of_the_mean_size": 9.4, "mean_absolute_difference_in_changes_between_members_as_percent_of_their_mean_size": 42.1}, "ωB97M-V on a cluster against r²SCAN+rVV10": {"on_each_member's_sign": {"agree": 10, "disagree": 0}, "on_each_pair's_order": {"agree": 38, "disagree": 0, "too_close_to_tell": 7}, "mean_difference": 0.222, "mean_absolute_difference_as_percent_of_the_mean_size": 18.7, "mean_absolute_difference_in_changes_between_members_as_percent_of_their_mean_size": 14.9}, "CCSD(T) on a cluster against r²SCAN+rVV10": {"on_each_member's_sign": {"agree": 7, "disagree": 0}, "on_each_pair's_order": {"agree": 18, "disagree": 0, "too_close_to_tell": 3}, "mean_difference": 0.259, "mean_absolute_difference_as_percent_of_the_mean_size": 21.6, "mean_absolute_difference_in_changes_between_members_as_percent_of_their_mean_size": 18.9}}}, {"quantity": "the largest rise on the whole way from the reactants to the products, any desorption included, in eV", "methods_and_checks": ["Plane-wave PAW DFT on slabs in VASP 6.6.1, with no zero-point terms. A learned potential proposed the structures, r²SCAN+rVV10 converged them, and any other method is a single point on those. This sort of step missed our check against measurements. Against 4 measured apparent activation energies, of silanes with silica's OH and of water with Al–CH₃, with zero-point terms added, r²SCAN+rVV10 was off by 0.27 eV on average (31% of their mean size), and too low in 2. On the same structures the error was 0.26 eV (30%) in HSE06-D3(BJ), 0.28 eV (33%) in rev-vdW-DF2, 0.48 eV (56%) in RPBE. Of 5 differences over 0.3 eV between those cases, r²SCAN+rVV10 had the right sign in 3, and was off by 0.45 eV (55%) on average. One reference was measured in supercritical CO₂, and one is our slope through two measured rates. No barrier of a metal precursor, or on a nitride, was checked. As a rough test of energies, one molecule's ligand exchanges in r²SCAN+rVV10 released this share of a whole cycle's measured heat, which includes the film's condensation: 72% for Al₂O₃. These checks, and any counts of repeated searches, are from calculations in our DFT code, another code. On our DFT code's structures for 81 cases, VASP's barriers and energies differed from that code's by a mean 0.016 eV in r²SCAN+rVV10 (1.4% of their mean size), by 0.009 eV or less in HSE06-D3(BJ) and RPBE (under 1%), and by 0.031 eV in rev-vdW-DF2 (3%). In the 38 quickest of 64 cases that were repeated whole, r²SCAN+rVV10's values differed by a median 0.013 eV (1%). But three of those searches ended with another path or site, and had values up to fourfold, or 1.5 eV, apart. RPBE has no dispersion term, so can put a state that dispersion binds, as it does a large adsorbed molecule, far too high. The methods' agreement is therefore also counted without it. A value “on a cluster” is a hybrid's on the slab, corrected to the named method on a cluster that is cut from it, and so isn't independent of that hybrid's."], "members": [{"member": "AcOH", "note": "Its own record lists a doubt.", "r²SCAN+rVV10": 0.73, "CCSD(T) on a cluster": 0.88, "HSE06-D3(BJ)": 0.8, "rev-vdW-DF2": 0.72, "RPBE": 0.8, "ωB97M-V on a cluster": 0.89}, {"member": "H₂", "note": "Its own record lists a doubt.", "r²SCAN+rVV10": 1.88, "CCSD(T) on a cluster": 2.1, "HSE06-D3(BJ)": 1.84, "rev-vdW-DF2": 1.86, "RPBE": 1.75, "ωB97M-V on a cluster": 2.07}, {"member": "H₂O₂", "note": "Its own record lists a doubt.", "r²SCAN+rVV10": 1.05, "CCSD(T) on a cluster": 1.42, "HSE06-D3(BJ)": 1.21, "rev-vdW-DF2": 1.06, "RPBE": 1.32, "ωB97M-V on a cluster": 1.35}, {"member": "H₂S", "note": "Its own record lists a doubt.", "r²SCAN+rVV10": 0.9, "CCSD(T) on a cluster": 1.16, "HSE06-D3(BJ)": 0.95, "rev-vdW-DF2": 0.93, "RPBE": 1.08, "ωB97M-V on a cluster": 1.09}, {"member": "MeNH₂", "r²SCAN+rVV10": 1.29, "CCSD(T) on a cluster": 1.53, "HSE06-D3(BJ)": 1.35, "rev-vdW-DF2": 1.27, "RPBE": 1.31, "ωB97M-V on a cluster": 1.49}, {"member": "Me₂NNH₂", "r²SCAN+rVV10": 1.21, "HSE06-D3(BJ)": 1.3, "rev-vdW-DF2": 1.19, "RPBE": 1.33, "ωB97M-V on a cluster": 1.46}, {"member": "N₂H₄", "r²SCAN+rVV10": 1.26, "CCSD(T) on a cluster": 1.54, "HSE06-D3(BJ)": 1.35, "rev-vdW-DF2": 1.22, "RPBE": 1.37, "ωB97M-V on a cluster": 1.49}, {"member": "glycol", "r²SCAN+rVV10": 1.26, "CCSD(T) on a cluster": 1.55, "HSE06-D3(BJ)": 1.38, "rev-vdW-DF2": 1.27, "RPBE": 1.37, "ωB97M-V on a cluster": 1.52}, {"member": "iPrOH", "r²SCAN+rVV10": 1.16, "HSE06-D3(BJ)": 1.26, "rev-vdW-DF2": 1.12, "RPBE": 1.15, "ωB97M-V on a cluster": 1.39}, {"member": "tBuOH", "r²SCAN+rVV10": 1.16, "HSE06-D3(BJ)": 1.26, "rev-vdW-DF2": 1.12, "RPBE": 1.21, "ωB97M-V on a cluster": 1.37}], "agreement": {"margin": 0.03, "all methods but CCSD(T) on a cluster and RPBE and ωB97M-V on a cluster": {"on_each_member's_sign": {"agree": 10, "disagree": 0}, "on_each_pair's_order": {"agree": 40, "disagree": 0, "too_close_to_tell": 5}}, "all methods": {"on_each_member's_sign": {"agree": 10, "disagree": 0}, "on_each_pair's_order": {"agree": 35, "disagree": 3, "too_close_to_tell": 7}}, "HSE06-D3(BJ) against r²SCAN+rVV10": {"on_each_member's_sign": {"agree": 10, "disagree": 0}, "on_each_pair's_order": {"agree": 41, "disagree": 0, "too_close_to_tell": 4}, "mean_difference": 0.08, "mean_absolute_difference_as_percent_of_the_mean_size": 7.4, "mean_absolute_difference_in_changes_between_members_as_percent_of_their_mean_size": 17.8}, "rev-vdW-DF2 against r²SCAN+rVV10": {"on_each_member's_sign": {"agree": 10, "disagree": 0}, "on_each_pair's_order": {"agree": 40, "disagree": 0, "too_close_to_tell": 5}, "mean_difference": -0.014, "mean_absolute_difference_as_percent_of_the_mean_size": 2.0, "mean_absolute_difference_in_changes_between_members_as_percent_of_their_mean_size": 8.7}, "RPBE against r²SCAN+rVV10": {"on_each_member's_sign": {"agree": 10, "disagree": 0}, "on_each_pair's_order": {"agree": 36, "disagree": 2, "too_close_to_tell": 7}, "mean_difference": 0.079, "mean_absolute_difference_as_percent_of_the_mean_size": 9.0, "mean_absolute_difference_in_changes_between_members_as_percent_of_their_mean_size": 39.0}, "ωB97M-V on a cluster against r²SCAN+rVV10": {"on_each_member's_sign": {"agree": 10, "disagree": 0}, "on_each_pair's_order": {"agree": 38, "disagree": 0, "too_close_to_tell": 7}, "mean_difference": 0.222, "mean_absolute_difference_as_percent_of_the_mean_size": 18.7, "mean_absolute_difference_in_changes_between_members_as_percent_of_their_mean_size": 14.9}, "CCSD(T) on a cluster against r²SCAN+rVV10": {"on_each_member's_sign": {"agree": 7, "disagree": 0}, "on_each_pair's_order": {"agree": 18, "disagree": 0, "too_close_to_tell": 3}, "mean_difference": 0.259, "mean_absolute_difference_as_percent_of_the_mean_size": 21.6, "mean_absolute_difference_in_changes_between_members_as_percent_of_their_mean_size": 18.9}}}, {"quantity": "the saddle's energy from the gas, in eV", "methods_and_checks": ["Plane-wave PAW DFT on slabs in VASP 6.6.1, with no zero-point terms. A learned potential proposed the structures, r²SCAN+rVV10 converged them, and any other method is a single point on those. This sort of step missed our check against measurements. Against 4 measured apparent activation energies, of silanes with silica's OH and of water with Al–CH₃, with zero-point terms added, r²SCAN+rVV10 was off by 0.27 eV on average (31% of their mean size), and too low in 2. On the same structures the error was 0.26 eV (30%) in HSE06-D3(BJ), 0.28 eV (33%) in rev-vdW-DF2, 0.48 eV (56%) in RPBE. Of 5 differences over 0.3 eV between those cases, r²SCAN+rVV10 had the right sign in 3, and was off by 0.45 eV (55%) on average. One reference was measured in supercritical CO₂, and one is our slope through two measured rates. No barrier of a metal precursor, or on a nitride, was checked. As a rough test of energies, one molecule's ligand exchanges in r²SCAN+rVV10 released this share of a whole cycle's measured heat, which includes the film's condensation: 72% for Al₂O₃. These checks, and any counts of repeated searches, are from calculations in our DFT code, another code. On our DFT code's structures for 81 cases, VASP's barriers and energies differed from that code's by a mean 0.016 eV in r²SCAN+rVV10 (1.4% of their mean size), by 0.009 eV or less in HSE06-D3(BJ) and RPBE (under 1%), and by 0.031 eV in rev-vdW-DF2 (3%). In the 38 quickest of 64 cases that were repeated whole, r²SCAN+rVV10's values differed by a median 0.013 eV (1%). But three of those searches ended with another path or site, and had values up to fourfold, or 1.5 eV, apart. RPBE has no dispersion term, so can put a state that dispersion binds, as it does a large adsorbed molecule, far too high. The methods' agreement is therefore also counted without it. A value “on a cluster” is a hybrid's on the slab, corrected to the named method on a cluster that is cut from it, and so isn't independent of that hybrid's."], "members": [{"member": "AcOH", "note": "Its own record lists a doubt.", "r²SCAN+rVV10": -0.3, "CCSD(T) on a cluster": -0.08, "HSE06-D3(BJ)": -0.21, "rev-vdW-DF2": -0.21, "RPBE": 0.38, "ωB97M-V on a cluster": -0.08}, {"member": "H₂", "note": "Its own record lists a doubt.", "r²SCAN+rVV10": 1.8, "CCSD(T) on a cluster": 2.02, "HSE06-D3(BJ)": 1.76, "rev-vdW-DF2": 1.79, "RPBE": 1.75, "ωB97M-V on a cluster": 1.99}, {"member": "H₂O₂", "note": "Its own record lists a doubt.", "r²SCAN+rVV10": 0.19, "CCSD(T) on a cluster": 0.62, "HSE06-D3(BJ)": 0.41, "rev-vdW-DF2": 0.26, "RPBE": 0.87, "ωB97M-V on a cluster": 0.57}, {"member": "H₂S", "note": "Its own record lists a doubt.", "r²SCAN+rVV10": 0.47, "CCSD(T) on a cluster": 0.76, "HSE06-D3(BJ)": 0.44, "rev-vdW-DF2": 0.52, "RPBE": 0.9, "ωB97M-V on a cluster": 0.7}, {"member": "MeNH₂", "r²SCAN+rVV10": 0.09, "CCSD(T) on a cluster": 0.3, "HSE06-D3(BJ)": 0.13, "rev-vdW-DF2": 0.13, "RPBE": 0.57, "ωB97M-V on a cluster": 0.3}, {"member": "Me₂NNH₂", "r²SCAN+rVV10": -0.08, "HSE06-D3(BJ)": -0.01, "rev-vdW-DF2": -0.03, "RPBE": 0.78, "ωB97M-V on a cluster": 0.19}, {"member": "N₂H₄", "r²SCAN+rVV10": 0.05, "CCSD(T) on a cluster": 0.34, "HSE06-D3(BJ)": 0.17, "rev-vdW-DF2": 0.11, "RPBE": 0.7, "ωB97M-V on a cluster": 0.34}, {"member": "glycol", "r²SCAN+rVV10": -0.02, "CCSD(T) on a cluster": 0.32, "HSE06-D3(BJ)": 0.15, "rev-vdW-DF2": 0.08, "RPBE": 0.78, "ωB97M-V on a cluster": 0.32}, {"member": "iPrOH", "r²SCAN+rVV10": 0.12, "HSE06-D3(BJ)": 0.24, "rev-vdW-DF2": 0.17, "RPBE": 0.91, "ωB97M-V on a cluster": 0.42}, {"member": "tBuOH", "r²SCAN+rVV10": 0.08, "HSE06-D3(BJ)": 0.2, "rev-vdW-DF2": 0.14, "RPBE": 0.99, "ωB97M-V on a cluster": 0.35}], "agreement": {"margin": 0.03, "all methods but CCSD(T) on a cluster and RPBE and ωB97M-V on a cluster": {"on_each_member's_sign": {"agree": 8, "disagree": 0, "too_close_to_tell": 2}, "on_each_pair's_order": {"agree": 37, "disagree": 1, "too_close_to_tell": 7}}, "all methods": {"on_each_member's_sign": {"agree": 7, "disagree": 2, "too_close_to_tell": 1}, "on_each_pair's_order": {"agree": 29, "disagree": 9, "too_close_to_tell": 7}}, "HSE06-D3(BJ) against r²SCAN+rVV10": {"on_each_member's_sign": {"agree": 8, "disagree": 0, "too_close_to_tell": 2}, "on_each_pair's_order": {"agree": 38, "disagree": 1, "too_close_to_tell": 6}, "mean_difference": 0.088, "mean_absolute_difference_as_percent_of_the_mean_size": 31.9, "mean_absolute_difference_in_changes_between_members_as_percent_of_their_mean_size": 18.0}, "rev-vdW-DF2 against r²SCAN+rVV10": {"on_each_member's_sign": {"agree": 8, "disagree": 0, "too_close_to_tell": 2}, "on_each_pair's_order": {"agree": 39, "disagree": 0, "too_close_to_tell": 6}, "mean_difference": 0.056, "mean_absolute_difference_as_percent_of_the_mean_size": 18.1, "mean_absolute_difference_in_changes_between_members_as_percent_of_their_mean_size": 6.2}, "RPBE against r²SCAN+rVV10": {"on_each_member's_sign": {"agree": 7, "disagree": 2, "too_close_to_tell": 1}, "on_each_pair's_order": {"agree": 30, "disagree": 9, "too_close_to_tell": 6}, "mean_difference": 0.623, "mean_absolute_difference_as_percent_of_the_mean_size": 197.8, "mean_absolute_difference_in_changes_between_members_as_percent_of_their_mean_size": 56.9}, "ωB97M-V on a cluster against r²SCAN+rVV10": {"on_each_member's_sign": {"agree": 8, "disagree": 1, "too_close_to_tell": 1}, "on_each_pair's_order": {"agree": 38, "disagree": 1, "too_close_to_tell": 6}, "mean_difference": 0.27, "mean_absolute_difference_as_percent_of_the_mean_size": 84.4, "mean_absolute_difference_in_changes_between_members_as_percent_of_their_mean_size": 13.3}, "CCSD(T) on a cluster against r²SCAN+rVV10": {"on_each_member's_sign": {"agree": 6, "disagree": 0, "too_close_to_tell": 1}, "on_each_pair's_order": {"agree": 18, "disagree": 1, "too_close_to_tell": 2}, "mean_difference": 0.286, "mean_absolute_difference_as_percent_of_the_mean_size": 68.5, "mean_absolute_difference_in_changes_between_members_as_percent_of_their_mean_size": 13.1}}}, {"quantity": "the adsorption energy, in eV", "methods_and_checks": ["Plane-wave PAW DFT on slabs in VASP 6.6.1, with no zero-point terms. A learned potential proposed the structures, r²SCAN+rVV10 converged them, and any other method is a single point on those. This sort of step missed our check against measurements. Against 4 measured apparent activation energies, of silanes with silica's OH and of water with Al–CH₃, with zero-point terms added, r²SCAN+rVV10 was off by 0.27 eV on average (31% of their mean size), and too low in 2. On the same structures the error was 0.26 eV (30%) in HSE06-D3(BJ), 0.28 eV (33%) in rev-vdW-DF2, 0.48 eV (56%) in RPBE. Of 5 differences over 0.3 eV between those cases, r²SCAN+rVV10 had the right sign in 3, and was off by 0.45 eV (55%) on average. One reference was measured in supercritical CO₂, and one is our slope through two measured rates. No barrier of a metal precursor, or on a nitride, was checked. As a rough test of energies, one molecule's ligand exchanges in r²SCAN+rVV10 released this share of a whole cycle's measured heat, which includes the film's condensation: 72% for Al₂O₃. These checks, and any counts of repeated searches, are from calculations in our DFT code, another code. On our DFT code's structures for 81 cases, VASP's barriers and energies differed from that code's by a mean 0.016 eV in r²SCAN+rVV10 (1.4% of their mean size), by 0.009 eV or less in HSE06-D3(BJ) and RPBE (under 1%), and by 0.031 eV in rev-vdW-DF2 (3%). In the 38 quickest of 64 cases that were repeated whole, r²SCAN+rVV10's values differed by a median 0.013 eV (1%). But three of those searches ended with another path or site, and had values up to fourfold, or 1.5 eV, apart. RPBE has no dispersion term, so can put a state that dispersion binds, as it does a large adsorbed molecule, far too high. The methods' agreement is therefore also counted without it. A value “on a cluster” is a hybrid's on the slab, corrected to the named method on a cluster that is cut from it, and so isn't independent of that hybrid's."], "members": [{"member": "AcOH", "note": "Its own record lists a doubt. In its adsorbed state a bond of the surface's own has already changed.", "r²SCAN+rVV10": -1.03, "CCSD(T) on a cluster": -0.96, "HSE06-D3(BJ)": -1.0, "rev-vdW-DF2": -0.93, "RPBE": -0.42, "ωB97M-V on a cluster": -0.96}, {"member": "H₂", "note": "Its own record lists a doubt.", "r²SCAN+rVV10": -0.07, "CCSD(T) on a cluster": -0.07, "HSE06-D3(BJ)": -0.08, "rev-vdW-DF2": -0.07, "RPBE": 0.05, "ωB97M-V on a cluster": -0.08}, {"member": "H₂O₂", "note": "Its own record lists a doubt. In its adsorbed state a bond of the surface's own has already changed.", "r²SCAN+rVV10": -0.87, "CCSD(T) on a cluster": -0.8, "HSE06-D3(BJ)": -0.81, "rev-vdW-DF2": -0.8, "RPBE": -0.44, "ωB97M-V on a cluster": -0.78}, {"member": "H₂S", "note": "Its own record lists a doubt. In its adsorbed state a bond of the surface's own has already changed.", "r²SCAN+rVV10": -0.43, "CCSD(T) on a cluster": -0.4, "HSE06-D3(BJ)": -0.51, "rev-vdW-DF2": -0.41, "RPBE": -0.18, "ωB97M-V on a cluster": -0.39}, {"member": "MeNH₂", "note": "In its adsorbed state a bond of the surface's own has already changed.", "r²SCAN+rVV10": -1.2, "CCSD(T) on a cluster": -1.23, "HSE06-D3(BJ)": -1.22, "rev-vdW-DF2": -1.14, "RPBE": -0.74, "ωB97M-V on a cluster": -1.18}, {"member": "Me₂NNH₂", "note": "In its adsorbed state a bond of the surface's own has already changed.", "r²SCAN+rVV10": -1.29, "HSE06-D3(BJ)": -1.31, "rev-vdW-DF2": -1.22, "RPBE": -0.55, "ωB97M-V on a cluster": -1.27}, {"member": "N₂H₄", "note": "In its adsorbed state a bond of the surface's own has already changed.", "r²SCAN+rVV10": -1.21, "CCSD(T) on a cluster": -1.2, "HSE06-D3(BJ)": -1.18, "rev-vdW-DF2": -1.11, "RPBE": -0.67, "ωB97M-V on a cluster": -1.14}, {"member": "glycol", "note": "In its adsorbed state a bond of the surface's own has already changed.", "r²SCAN+rVV10": -1.28, "CCSD(T) on a cluster": -1.23, "HSE06-D3(BJ)": -1.23, "rev-vdW-DF2": -1.19, "RPBE": -0.59, "ωB97M-V on a cluster": -1.2}, {"member": "iPrOH", "r²SCAN+rVV10": -1.04, "HSE06-D3(BJ)": -1.02, "rev-vdW-DF2": -0.95, "RPBE": -0.23, "ωB97M-V on a cluster": -0.98}, {"member": "tBuOH", "r²SCAN+rVV10": -1.08, "HSE06-D3(BJ)": -1.06, "rev-vdW-DF2": -0.98, "RPBE": -0.22, "ωB97M-V on a cluster": -1.02}], "agreement": {"margin": 0.03, "all methods but CCSD(T) on a cluster and RPBE and ωB97M-V on a cluster": {"on_each_member's_sign": {"agree": 10, "disagree": 0}, "on_each_pair's_order": {"agree": 40, "disagree": 0, "too_close_to_tell": 5}}, "all methods": {"on_each_member's_sign": {"agree": 9, "disagree": 1}, "on_each_pair's_order": {"agree": 33, "disagree": 8, "too_close_to_tell": 4}}, "HSE06-D3(BJ) against r²SCAN+rVV10": {"on_each_member's_sign": {"agree": 10, "disagree": 0}, "on_each_pair's_order": {"agree": 41, "disagree": 0, "too_close_to_tell": 4}, "mean_difference": 0.008, "mean_absolute_difference_as_percent_of_the_mean_size": 3.6, "mean_absolute_difference_in_changes_between_members_as_percent_of_their_mean_size": 11.1}, "rev-vdW-DF2 against r²SCAN+rVV10": {"on_each_member's_sign": {"agree": 10, "disagree": 0}, "on_each_pair's_order": {"agree": 41, "disagree": 0, "too_close_to_tell": 4}, "mean_difference": 0.07, "mean_absolute_difference_as_percent_of_the_mean_size": 7.4, "mean_absolute_difference_in_changes_between_members_as_percent_of_their_mean_size": 9.1}, "RPBE against r²SCAN+rVV10": {"on_each_member's_sign": {"agree": 9, "disagree": 1}, "on_each_pair's_order": {"agree": 33, "disagree": 7, "too_close_to_tell": 5}, "mean_difference": 0.551, "mean_absolute_difference_as_percent_of_the_mean_size": 58.0, "mean_absolute_difference_in_changes_between_members_as_percent_of_their_mean_size": 67.2}, "ωB97M-V on a cluster against r²SCAN+rVV10": {"on_each_member's_sign": {"agree": 10, "disagree": 0}, "on_each_pair's_order": {"agree": 41, "disagree": 0, "too_close_to_tell": 4}, "mean_difference": 0.05, "mean_absolute_difference_as_percent_of_the_mean_size": 5.5, "mean_absolute_difference_in_changes_between_members_as_percent_of_their_mean_size": 8.7}, "CCSD(T) on a cluster against r²SCAN+rVV10": {"on_each_member's_sign": {"agree": 7, "disagree": 0}, "on_each_pair's_order": {"agree": 18, "disagree": 0, "too_close_to_tell": 3}, "mean_difference": 0.0286, "mean_absolute_difference_as_percent_of_the_mean_size": 4.3, "mean_absolute_difference_in_changes_between_members_as_percent_of_their_mean_size": 8.7}}}, {"quantity": "the reaction energy, in eV", "methods_and_checks": ["Plane-wave PAW DFT on slabs in VASP 6.6.1, with no zero-point terms. A learned potential proposed the structures, r²SCAN+rVV10 converged them, and any other method is a single point on those. This sort of step missed our check against measurements. Against 4 measured apparent activation energies, of silanes with silica's OH and of water with Al–CH₃, with zero-point terms added, r²SCAN+rVV10 was off by 0.27 eV on average (31% of their mean size), and too low in 2. On the same structures the error was 0.26 eV (30%) in HSE06-D3(BJ), 0.28 eV (33%) in rev-vdW-DF2, 0.48 eV (56%) in RPBE. Of 5 differences over 0.3 eV between those cases, r²SCAN+rVV10 had the right sign in 3, and was off by 0.45 eV (55%) on average. One reference was measured in supercritical CO₂, and one is our slope through two measured rates. No barrier of a metal precursor, or on a nitride, was checked. As a rough test of energies, one molecule's ligand exchanges in r²SCAN+rVV10 released this share of a whole cycle's measured heat, which includes the film's condensation: 72% for Al₂O₃. These checks, and any counts of repeated searches, are from calculations in our DFT code, another code. On our DFT code's structures for 81 cases, VASP's barriers and energies differed from that code's by a mean 0.016 eV in r²SCAN+rVV10 (1.4% of their mean size), by 0.009 eV or less in HSE06-D3(BJ) and RPBE (under 1%), and by 0.031 eV in rev-vdW-DF2 (3%). In the 38 quickest of 64 cases that were repeated whole, r²SCAN+rVV10's values differed by a median 0.013 eV (1%). But three of those searches ended with another path or site, and had values up to fourfold, or 1.5 eV, apart. RPBE has no dispersion term, so can put a state that dispersion binds, as it does a large adsorbed molecule, far too high. The methods' agreement is therefore also counted without it. A value “on a cluster” is a hybrid's on the slab, corrected to the named method on a cluster that is cut from it, and so isn't independent of that hybrid's."], "members": [{"member": "AcOH", "note": "Its own record lists a doubt.", "r²SCAN+rVV10": -1.59, "HSE06-D3(BJ)": -1.52, "rev-vdW-DF2": -1.49, "RPBE": -1.27}, {"member": "H₂", "note": "Its own record lists a doubt.", "r²SCAN+rVV10": -0.35, "CCSD(T) on a cluster": -0.37, "HSE06-D3(BJ)": -0.41, "rev-vdW-DF2": -0.31, "RPBE": -0.59, "ωB97M-V on a cluster": -0.4}, {"member": "H₂O₂", "note": "Its own record lists a doubt.", "r²SCAN+rVV10": -1.16, "HSE06-D3(BJ)": -0.99, "rev-vdW-DF2": -1.05, "RPBE": -0.94}, {"member": "H₂S", "note": "Its own record lists a doubt.", "r²SCAN+rVV10": -1.22, "HSE06-D3(BJ)": -1.23, "rev-vdW-DF2": -1.15, "RPBE": -1.15}, {"member": "MeNH₂", "r²SCAN+rVV10": -0.81, "HSE06-D3(BJ)": -0.76, "rev-vdW-DF2": -0.79, "RPBE": -0.58}, {"member": "Me₂NNH₂", "note": "In RPBE another of its products lies lower.", "r²SCAN+rVV10": -0.99, "HSE06-D3(BJ)": -0.84, "rev-vdW-DF2": -0.92, "RPBE": -0.03}, {"member": "N₂H₄", "r²SCAN+rVV10": -0.97, "HSE06-D3(BJ)": -0.86, "rev-vdW-DF2": -0.92, "RPBE": -0.52}, {"member": "glycol", "r²SCAN+rVV10": -1.59, "HSE06-D3(BJ)": -1.47, "rev-vdW-DF2": -1.48, "RPBE": -1.07}, {"member": "iPrOH", "r²SCAN+rVV10": -1.3, "HSE06-D3(BJ)": -1.23, "rev-vdW-DF2": -1.23, "RPBE": -0.9}, {"member": "tBuOH", "r²SCAN+rVV10": -1.3, "HSE06-D3(BJ)": -1.23, "rev-vdW-DF2": -1.22, "RPBE": -0.78}], "agreement": {"margin": 0.03, "all methods but RPBE and CCSD(T) on a cluster and ωB97M-V on a cluster": {"on_each_member's_sign": {"agree": 10, "disagree": 0}, "on_each_pair's_order": {"agree": 40, "disagree": 0, "too_close_to_tell": 5}}, "all methods": {"on_each_member's_sign": {"agree": 9, "disagree": 0, "too_close_to_tell": 1}, "on_each_pair's_order": {"agree": 32, "disagree": 9, "too_close_to_tell": 4}}, "HSE06-D3(BJ) against r²SCAN+rVV10": {"on_each_member's_sign": {"agree": 10, "disagree": 0}, "on_each_pair's_order": {"agree": 40, "disagree": 0, "too_close_to_tell": 5}, "mean_difference": 0.074, "mean_absolute_difference_as_percent_of_the_mean_size": 7.8, "mean_absolute_difference_in_changes_between_members_as_percent_of_their_mean_size": 19.0}, "rev-vdW-DF2 against r²SCAN+rVV10": {"on_each_member's_sign": {"agree": 10, "disagree": 0}, "on_each_pair's_order": {"agree": 42, "disagree": 0, "too_close_to_tell": 3}, "mean_difference": 0.072, "mean_absolute_difference_as_percent_of_the_mean_size": 6.4, "mean_absolute_difference_in_changes_between_members_as_percent_of_their_mean_size": 8.2}, "RPBE against r²SCAN+rVV10": {"on_each_member's_sign": {"agree": 9, "disagree": 0, "too_close_to_tell": 1}, "on_each_pair's_order": {"agree": 32, "disagree": 9, "too_close_to_tell": 4}, "mean_difference": 0.345, "mean_absolute_difference_as_percent_of_the_mean_size": 34.8, "mean_absolute_difference_in_changes_between_members_as_percent_of_their_mean_size": 84.1}}}]}